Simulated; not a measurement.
{"formula": "K3OsBr2F6", "space_group": "C2/m", "property": "relaxed structure and formation energy", "method": {"name": "r²SCAN", "program": "dft", "known_error": "On oxides and halides in our tests, it missed measured formation enthalpies by 0.07 eV per atom and volumes by 1% on average. Its competing phases and elements may have used any of our builds. Put on one zero, their energies agreed within 0.13 meV per atom in nine of ten, but about one magnetic run in fifty ended in another state."}, "notes": ["The values with spin–orbit coupling rest on a further run, with no atom moved and the spins started along c. All the others leave it out.", "The hull is built from a list of measured and predicted phases of these elements, in the same method. Most of those were relaxed by a learned potential and then loosely by DFT, which in a few left the potential's cell as it was.", "In our tests the cohesive energies of 22 transition metals missed by 0.4 eV per atom on average, and a compound carries its elements' errors in proportion.", "A label such as K1 counts that element's sites, in the structure's order.", "The formation energy is relative to bcc K, hcp Os, solid Br₂ and F₂ molecules.", "Our list of phases has no other structure of this formula, so none was compared.", "Its gap is called direct or indirect in the zone of the magnetic cell, which is twice as large as the crystal's primitive cell and folds its bands.", "With spin–orbit coupling a gap in r²SCAN is usually too narrow, so it needn't be nearer the real one than the gap without.", "The magnetic orders were compared without spin–orbit coupling, which is strong on Os, and can change which is lowest.", "r²SCAN can choose the wrong magnetic order, or give one to a crystal that really has none."], "caution": "Some of these results are doubtful; see the notes after them.", "structure": {"cell": {"a": 15.788, "b": 7.657, "c": 4.977, "beta": 93.73}, "sites": [["K", "2a", 0, 0, 0], ["K", "4f", 0.25, 0.25, 0.5], ["Os", "2d", 0, 0.5, 0.5], ["Br", "4i", 0.1973, 0, 0.9955], ["F", "4i", 0.3857, 0, 0.5983], ["F", "8j", 0.0296, 0.3204, 0.7482]], "relaxed_in": "r²SCAN", "before_relaxation": {"source": "a calculated one from the Alexandria database", "space_group": "C2/m", "cell": {"a": 16.037, "b": 7.778, "c": 5.006, "beta": 93.27}, "sites": [["K", "2a", 0, 0, 0], ["K", "4f", 0.25, 0.25, 0.5], ["Os", "2d", 0, 0.5, 0.5], ["Br", "4i", 0.1962, 0, 0.999], ["F", "4i", 0.3873, 0, 0.6143], ["F", "8j", 0.0325, 0.3206, 0.7465]]}}, "values": {"formation_energy_eV_per_atom": -2.205, "energy_above_hull_meV_per_atom": 63, "cohesive_energy_eV_per_atom": 3.75, "band_gap_eV": 1.27, "gap_is_direct": true, "least_direct_gap_eV": 1.27, "density_g_per_cm3": 3.22, "volume_Å3_per_atom": 25.02, "magnetic_order": "antiferromagnetic", "kind_of_order_is_decided_in_this_method": true, "net_moment_μB_per_formula_unit": 0.0, "formation_energy_with_spin_orbit_eV_per_atom": -2.205, "band_gap_with_spin_orbit_eV": 0.99, "dimensions_of_bonding": 3, "is_polar": false, "nearest_neighbours_Å": {"Os–F": 1.89, "K–F": 2.81, "K–Br": 3.12}, "neighbours": {"K1": "4 F at 2.81 Å and 2 Br at 3.12 Å", "K2": "2 F at 2.89 Å (180° apart) and 4 Br (2 at 3.22 and 2 at 3.27 Å) [KF₂Br₄ octahedron, angles 73 to 107°]", "Os": "6 F (4 at 1.89 and 2 at 1.90 Å) [OsF₆ octahedron, angles 86 to 94°]", "Br": "5 K (1 at 3.12, 2 at 3.22 and 2 at 3.27 Å)", "F1": "1 Os at 1.90 Å and 2 K at 2.89 Å", "F2": "1 Os at 1.89 Å and 1 K at 2.81 Å"}, "shortest_distances_of_other_pairs_Å": {"K–K": 3.83}, "lowest_mixture_of_other_formulas": [{"formula": "KOsF6", "space_group": "R-3", "share_of_atoms": 0.667, "formation_energy_eV_per_atom": -2.407, "structure_is_from": "the Materials Project"}, {"formula": "KBr", "space_group": "Fm-3m", "share_of_atoms": 0.333, "formation_energy_eV_per_atom": -1.988, "structure_is_from": "the Materials Project"}], "energy_above_that_mixture_meV_per_atom": 63}, "notes_on_the_results": {"notes": ["DFT reaches this structure both by itself and after a learned potential has taken the relaxation's first steps. No distortion of lower symmetry was looked for, except any that an order of spins or orbitals brings, so the crystal may be unstable against one.", "The lowest orders that were compared lie within 1 meV per magnetic atom of each other, so in this method the crystal would order only below about 10 K, if at all, unless other pairs of spins couple more strongly.", "Without a U, the gap in r²SCAN of a compound with moments on an open d shell can be several times too narrow."]}, "run_times": {"relaxation_and_ground_state": ["The learned potential PET-MAD, first guess at the structure, which DFT may not use (12 atoms): 15 s on 4 vCPUs (AMD EPYC).", "r²SCAN single point, 11 runs: from 8 s (12 atoms, 24 k-points, light settings) to 23 s (12 atoms, 32 k-points, spin-polarised) on 4 vCPUs (Intel Xeon), summing to 3.2 min.", "r²SCAN single point, 5 runs (spin-polarised): from 8 s (24 atoms, 18 k-points, light settings) to 33 s (24 atoms, 72 k-points) on 16 vCPUs (Intel Xeon), summing to 88 s.", "r²SCAN relaxation, 2 runs (12 atoms, spin-polarised): 9 s (24 k-points, 4 steps) and 25 s (64 k-points, 5 steps) on 16 vCPUs (Intel Xeon).", "r²SCAN single point with band energies, 3 runs (24 atoms, spin-polarised): from 10 s (15 k-points, bands at 10 k-points) to 72 s (72 k-points, bands at 63 k-points) on 16 vCPUs, summing to 1.8 min.", "r²SCAN+SOC single point with band energies, 2 runs (24 atoms, 15 k-points): 58 s (with a search for the band edges over many further k-points) and 65 s (bands at 10 k-points) on 16 vCPUs (Intel Xeon).", "Together these used 1.8 vCPU-hours."]}}